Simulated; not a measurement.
{"formula": "GaTe", "space_group": "P6_3/mmc", "property": "orbital make-up of the electronic states", "method": {"name": "r²SCAN+rVV10, with Löwdin's projections of the states", "program": "our DFT code", "known_error": "In our tests on 61 crystals, our DFT code and VASP agreed within 0.05 eV on a centre and 1 point on a share nine times in ten, but another choice of orbitals often changes a share by 10 to 60% of itself, and typically moves a centre by 0.1 eV, or by 0.3 for an early metal's d and 0.7 for a metal's p."}, "notes": ["Our DFT code projects the states on free atoms' orbitals, made orthogonal by Löwdin's method, and our own script averages over energy, so counts and shares are approximate.", "A shell's centre is the mean energy of the middle 80% of its filled states, over all its element's atoms, and its marks are the means around their 10% and 90% points. Its count includes its share of the bonds, so a formally empty shell has one too.", "Energies are from the valence-band top, and states are counted down to −17 eV. A shell may have gaps between its marks, so its centre is a mean and needn't be a level. Weight in a distant band can pull a mark far out, and the centre too.", "The shares of the highest filled and the lowest empty state are means over any states that are degenerate with them. Those within 0.3 eV can differ, since a flatter band nearby can outweigh that state.", "The rest of the states lies in shells that aren't named, such as most elements' outer s, or in no orbital, as between the atoms.", "These states are calculated without spin–orbit coupling, which would split Te 5p.", "The remaining notes are on the crystal's structure and ground state.", "Without spin–orbit coupling, a narrow gap in r²SCAN+rVV10 of a compound of Sb, Te, Hg or Tl can be too wide as well as too narrow."], "values": {"filled_shells": {"Ga 4s": {"electrons_per_atom": 1.2, "centre_eV": -7.08, "lower_mark_eV": -11.7, "upper_mark_eV": -3.5}, "Ga 4p": {"electrons_per_atom": 1.9, "centre_eV": null, "lower_mark_eV": null, "upper_mark_eV": -1.7}, "Te 5s": {"electrons_per_atom": 1.7, "centre_eV": -11.55, "lower_mark_eV": -12.7, "upper_mark_eV": -6.7}, "Te 5p": {"electrons_per_atom": 4.2, "centre_eV": -3.11, "lower_mark_eV": -6.3, "upper_mark_eV": -1.6}}, "shares_within_0.3_eV_of_the_valence_band_top_percent": {"Te 5p": 71, "Ga 4p": 20, "Ga 4s": 5, "Te 5s": 2, "the rest": 2}, "shares_within_0.3_eV_of_the_conduction_band_bottom_percent": {"Ga 4s": 45, "Te 5p": 38, "Ga 4p": 5, "Te 5s": 3, "the rest": 8}, "shares_of_the_highest_filled_state_percent": {"Te 5p": 74, "Ga 4p": 18, "Ga 4s": 4, "Te 5s": 1, "the rest": 2}, "shares_of_the_lowest_empty_state_percent": {"Ga 4s": 47, "Te 5p": 38, "Ga 4p": 4, "Te 5s": 4, "the rest": 8}}, "structure": {"cell": {"a": 4.068, "c": 16.987}, "sites": [["Ga", "4f", "1/3", "2/3", 0.1786], ["Te", "4f", "1/3", "2/3", 0.6044]], "relaxed_in": "r²SCAN+rVV10", "starting_structure": "a calculated one from the Materials Project"}, "ground_state": {"method": "r²SCAN+rVV10", "program": "our DFT code", "energy_above_hull_meV_per_atom": 0, "magnetic_order": "none"}, "notes_on_the_results": {"notes": ["Part of Ga 4p lies far down, among the s bands, which pull its lower mark down to −11.9 eV, and can pull its centre too, which comes out at −4.53 eV, so neither is given as a value."]}, "run_times": {"this_property": ["Our DFT code, r²SCAN+rVV10 single point with density of states (8 atoms, 192 k-points, 1,024-point k-mesh for the density of states): 9 s on 16 vCPUs (AMD EPYC)."]}}